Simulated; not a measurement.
{"series": "Selective deposition: RuCpEt(CO)₂ [dicarbonyl(cyclopentadienyl)(ethyl)ruthenium], after each inhibitor, on two surfaces. The first is bare Cu(111), and the second is methylated amorphous SiO₂ (a model of SiOCH), with 2.8 Si–CH₃ and 1.4 OH per nm²", "what_changes": "the inhibitor", "about": "These values are gathered from the members' own records, and the series may have further members that aren't given here. A pair of members is compared in the methods that have both. The methods disagree on it if two put it in opposite orders, each by more than any stated margin, and it's otherwise too close to tell if one is within that margin. Signs are counted likewise. A percentage is null where the mean size is within the margin. Agreement between methods doesn't show that they're right.", "quantities": [{"quantity": "the inhibitor's binding energy on the first clean surface less that on the second, in eV, which is negative where the first binds it more strongly", "methods_and_checks": ["Plane-wave PAW DFT, on periodic slabs. Learned potentials quenched any glass and proposed the poses and paths, and r²SCAN+rVV10 refined the lowest, so it gives the structures, bond lengths and charges. The other functionals' energies are single points on those structures, with hybrids only where the slab has a gap. A lower pose or path may exist, and only a few sorts of first reaction were searched. This method's transition states missed our check against measurements: r²SCAN+rVV10 put 18 of 19, mostly of small molecules on silicon and metals, lower against the gas than experiments do, and was off by 0.38 eV on average (76% of their mean size, or 3.7 decades in a rate at 250 °C), and rev-vdW-DF2 by 0.30 eV (59%). A second check judged r²SCAN+rVV10's mean errors by pass marks that we fixed beforehand. Its measurements are mostly of small molecules, and its desorptions mostly of weakly bound ones, near 200 K. The 55 free-energy barriers to desorption from metals were 22% off, mostly too high, which passes, but is no better than guessing one value for all (rev-vdW-DF2 was 30% off, mostly too low, and misses). Without Au and Ag r²SCAN+rVV10's error is 32%, which would miss. The 31 on bare oxides and graphite were 18% off, which passes (rev-vdW-DF2 was 29% off, and misses). The 20 prefactors of desorption were 1.5 decades off, mostly too high, which only just passes, but is no better than guessing one value for all. The 16 free-energy barriers to a first reaction on metals were 26% off, mostly too low, which misses (rev-vdW-DF2 was 26% off, mostly too low, and misses). The 14 free-energy barriers to a layer's decomposition on metals were 51% off, mostly too high, which misses, and is no better than guessing one value for all (rev-vdW-DF2 was 50% off, and misses). The worst was four times too high, in a perfect layer that left its fragments no free site, and 3 more layers gave no value. The 10 chances that a precursor reacts at a collision were 4.2 decades off, too high in 8, which misses, and is no better than guessing one value for all (rev-vdW-DF2 was 4.0 decades off, too high in 8, and misses). About half of those references are our estimates from the dose that saturates a face, whereas the calculation is for its best site. The 12 chances that H₂ or CH₄ reacts at a collision with a metal were 1.6 decades off, too high in 12, which passes (rev-vdW-DF2 was 1.0 decades off, too high in 10, and passes). The 43 full layers' densities were 27% off, which misses. On metals the outcome was right for 42 of 43 molecules that react on heating, and 18 of 27 that leave whole, which misses. Another 5 of its slowest cases hadn't ended. No rate was checked for a precursor of Mo, Ru or Hf, on a native oxide, or for any precursor on a layer. These are calculated steps on ideal slabs, and no forecast of whether or where a film grows, even where the methods agree. A rule that we built on such steps called 22 of 50 published cases of selective deposition rightly (44%), where always saying “no selectivity” gets 25."], "members": [{"member": "SiMe₂(NMe₂)₂ [bis(dimethylamino)dimethylsilane]", "r²SCAN+rVV10": -0.24, "rev-vdW-DF2": 0.09, "optB88-vdW": 0.16}, {"member": "SiMe₃(NMe₂) [(dimethylamino)trimethylsilane]", "r²SCAN+rVV10": -0.09, "rev-vdW-DF2": 0.13, "optB88-vdW": 0.17}]}]}